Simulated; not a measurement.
{"formula": "Ba3CoRu2O9", "space_group": "Cmcm", "property": "surface energy and band edges", "of": {"face": "(0 0 1)", "terminations": ["Co, with BaO3 at 1.21 Å beneath it as cut", "BaO3, with Ru at 0.99 Å beneath it as cut"]}, "method": {"name": "r²SCAN+U (U = 2.3 eV on Co) on a slab", "program": "dft"}, "notes": ["The cut breaks 20.8 Ba–O (2.91 to 2.99 Å) and 10.4 Co–O (2.06 to 2.10 Å) bonds per nm², for the two new faces together.", "The slab's two sides differ, so its energy and stress are their means, and any pair of numbers is in the order of the terminations.", "With a U, the d or f electrons at a face may have several states, and no other was sought.", "The slab is bare and stoichiometric. A learned potential (PET-OMat) chose its cut.", "The remaining notes are on the crystal's structure and ground state.", "The crystal's structure is within 0.1 Å of space group P6_3/mmc.", "r²SCAN+U can choose the wrong magnetic order, or give one to a crystal that really has none.", "With a U, an order of the d orbitals can distort a crystal far more than it really does."], "caution": "Some of these results are doubtful; see the notes after them.", "structure": {"cell": {"a": 5.778, "b": 9.979, "c": 14.2}, "sites": [["Ba", "4c", 0, 0.0026, 0.25], ["Ba", "8f", 0, 0.3352, 0.0892], ["Co", "4a", 0, 0, 0], ["Ru", "8f", 0, 0.331, 0.6543], ["O", "4c", 0, 0.5184, 0.25], ["O", "8f", 0, 0.1671, 0.5855], ["O", "8g", 0.2266, 0.7435, 0.25], ["O", "16h", 0.2409, 0.4113, 0.5824]], "relaxed_in": "r²SCAN+U (U = 2.3 eV on Co)", "starting_structure": "a calculated one from the Materials Project", "slab": {"atoms": 120, "thickness_A": 28.4, "surface_cell": {"a": 5.78, "b": 9.98, "gamma": 90.0}}}, "values": {"mean_surface_energy_J_per_m2": null, "ionisation_energy_eV": null, "electron_affinity_eV": null}, "ground_state": {"method": "r²SCAN+U", "program": "dft", "energy_above_hull_meV_per_atom": 0, "magnetic_order": "antiferromagnetic"}, "notes_on_the_results": {"notes": ["As cut, the slab has an electric field inside, from a polar cut or from charge that passes between its sides, and it wasn't relaxed. Another termination of this face needn't have one. Such a field tilts a slab's levels, and makes its energy depend on its thickness. So its figures are unreliable, and none is given as a value.", "The remaining notes are on the crystal's structure and ground state.", "The crystal's relaxation began in space group P6_3/mmc with 30 atoms in the primitive cell, and didn't keep that symmetry.", "The crystal has moments on Ru, which has no U, and in our tests on such compounds the gap in r²SCAN+U was typically a third of HSE06's.", "The ground state leaves out spin–orbit coupling, which is strong on Ru, and can change or remove the moments, and with them the order and any gap."], "on_the_method": {"known_error": "None applies, since it gives no value."}}, "run_times": {"this_property": ["The learned potential PET-OMat, first guess at the structure, which DFT may not use (60 atoms): 13 s on 4 vCPUs (AMD EPYC).", "The learned potential PET-OMat, screening and relaxations of candidate slabs, 5 runs: from 11 s (at most 96 atoms) to 16 min (at most 200 atoms, 9 faces) on 16 vCPUs, summing to 22 min.", "r²SCAN+U relaxation in a fixed cell, 3 runs (spin-polarised, cell with vacuum): from 21 min (180 atoms, 8 k-points, 8 steps) to 47 min (240 atoms, 4 k-points, 6 steps) on 32 vCPUs (Intel Xeon), summing to 91 min.", "r²SCAN+U relaxation in a fixed cell, 9 runs (spin-polarised): from 3.1 min (60 atoms, 20 k-points, 6 steps) to 31 min (120 atoms, 12 k-points, cell with vacuum, 7 steps) on 16 vCPUs (Intel Xeon), summing to 94 min.", "r²SCAN+U single point, 16 runs (spin-polarised): from 40 s (60 atoms, 6 k-points, cell with vacuum) to 27 min (240 atoms, 6 k-points, cell with vacuum) on 16 vCPUs, summing to 2.1 h.", "r²SCAN+U single point with band energies (240 atoms, 6 k-points, bands at 14 k-points, spin-polarised, cell with vacuum): 25 min on 32 vCPUs (Intel Xeon).", "r²SCAN+U single point with band energies, 3 runs (spin-polarised): from 26 s (60 atoms, 18 k-points, bands at 1 k-point) to 47 min (180 atoms, 10 k-points, bands at 22 k-points, cell with vacuum) on 16 vCPUs (Intel Xeon), summing to 66 min.", "HSE06 single point with band energies (60 atoms, 8 k-points, bands at 6 k-points, spin-polarised): 4.5 min on 32 vCPUs (Intel Xeon).", "HSE06 single point, out of memory, 2 runs (spin-polarised, cell with vacuum): 85 s (120 atoms, 6 k-points) and 2.7 min (180 atoms, 4 k-points) on 16 vCPUs (Intel Xeon).", "HSE06 single point, unfinished (60 atoms, 6 k-points, spin-polarised, cell with vacuum): 20 h on 16 vCPUs (Intel Xeon).", "HSE06 single point, with its SCF unconverged (120 atoms, 6 k-points, spin-polarised, cell with vacuum): 1.7 h on 32 vCPUs (Intel Xeon).", "Together these used 523 vCPU-hours.", "These runs were for 4 cuts of its faces together."]}}